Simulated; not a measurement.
{"formula": "SrB6", "space_group": "Pm-3m", "property": "the band gap in LAK, TASK, mTASK or HLE17, semilocal stand-ins for a hybrid", "method": {"name": "a meta-GGA made for gaps, starting from the crystal as relaxed in r²SCAN", "program": "VASP 6.6.1", "settings": {"functional": "TASK"}, "run_in": "TASK", "in_general": "Each meta-GGA is self-consistent on the ground state's structure and magnetic order, without spin–orbit coupling. Against measured gaps, our mean signed errors for s–p semiconductors and for insulators over 4.5 eV were: TASK +0.1 and −0.5 eV, mTASK +0.4 and +0.5, LAK −0.2 and −2.4, HLE17 −0.3 and −1.7, and r²SCAN −0.6 and −2.5. All were low for oxides with empty d shells, and TASK averaged −0.7 in oxides and fluorides. VASP gives the levels, and our own scripts find the band edges. Any check in GPAW calls Libxc through a wrapper of our own for LAK and HLE17, and makes some of its PAW files afresh."}, "values": {"band_gap_in_TASK_in_eV": 0.24, "excess_of_the_least_direct_gap_over_the_band_gap_in_TASK_in_eV": 0}, "structure": {"cell": {"a": 4.189}, "sites": [["Sr", "1a", 0, 0, 0], ["B", "6f", 0.2035, 0.5, 0.5]], "relaxed_in": "r²SCAN", "starting_structure": "a measured one from the Crystallography Open Database"}, "notes_on_the_results": {"notes": ["Band gap in TASK, by VASP, on the structure that r²SCAN gave: 0.24 eV, direct, at X.", "Band gap in r²SCAN itself, by our DFT code in the ground state: none, or under 0.05 eV, as the valence and conduction bands touch or nearly do. Both edges are at X. The bands cross or nearly do, for instance at X."]}, "run_times": {"this_calculation": ["VASP, TASK ground state and band-edge search (7 atoms, 256 k-points): 32 s on 16 vCPUs (AMD EPYC)."]}}